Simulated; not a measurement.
{"formula": "La2Au2Zn3", "space_group": "C2/m", "property": "relaxed structure and formation energy", "method": {"name": "r²SCAN", "program": "our DFT code", "known_error": "On alloys and other crystals with few anions or none in our tests, it missed measured formation enthalpies by 0.05 eV per atom and volumes by 1.5% on average. Its competing phases and elements may have used any of our builds. Put on one zero, their energies agreed within 0.13 meV per atom in nine of ten, but about one magnetic run in fifty ended in another state."}, "notes": ["A learned potential took the relaxation's first steps, and DFT finished it. No distortion of lower symmetry was looked for, except any that an order of spins or orbitals brings, so the crystal may be unstable against one.", "The values with spin–orbit coupling rest on a further run, with no atom moved. All the others leave it out. In our tests on six compounds, our DFT code and VASP differed by 0.01 eV per atom on average in the coupling's effect on the formation energy.", "The hull is built from a list of measured and predicted phases of these elements, in the same method. Most of those were relaxed by a learned potential and then loosely by DFT, which in a few left the potential's cell as it was.", "In our tests the cohesive energies of 22 transition metals missed by 0.4 eV per atom on average, and a compound carries its elements' errors in proportion.", "The states at the Fermi level are averaged over about 0.1 eV.", "A label such as Zn1 counts that element's sites, in the structure's order.", "The formation energy is relative to double hcp La, fcc Au and hcp Zn.", "Our list of phases has no other structure of this formula, so none was compared."], "structure": {"cell": {"a": 10.181, "b": 4.745, "c": 6.634, "beta": 107.3}, "sites": [["La", "4i", 0.3575, 0, 0.2255], ["Au", "4i", 0.3341, 0, 0.7363], ["Zn", "2a", 0, 0, 0], ["Zn", "4i", 0.0931, 0, 0.4068]], "relaxed_in": "r²SCAN", "before_relaxation": {"source": "a calculated one from the Alexandria database", "space_group": "C2/m", "cell": {"a": 10.175, "b": 4.778, "c": 6.714, "beta": 106.58}, "sites": [["La", "4i", 0.3584, 0, 0.2262], ["Au", "4i", 0.3337, 0, 0.7428], ["Zn", "2a", 0, 0, 0], ["Zn", "4i", 0.0951, 0, 0.4095]]}}, "values": {"formation_energy_eV_per_atom": -0.601, "energy_above_hull_meV_per_atom": 50, "cohesive_energy_eV_per_atom": 3.33, "band_gap_eV": 0.0, "states_at_fermi_level_per_eV_per_atom": 0.51, "unenhanced_sommerfeld_coefficient_mJ_per_K2_per_mol_of_atoms": 1.21, "density_g_per_cm3": 9.42, "volume_Å3_per_atom": 21.85, "magnetic_order": "none", "formation_energy_with_spin_orbit_eV_per_atom": -0.614, "band_gap_with_spin_orbit_eV": 0.0, "states_at_fermi_level_with_spin_orbit_per_eV_per_atom": 0.51, "dimensions_of_bonding": 3, "is_polar": false, "nearest_neighbours_Å": {"Zn–Zn": 2.55, "Au–Zn": 2.74, "La–Au": 3.07}, "neighbours": {"La": "5 Au at 3.07 to 3.47 Å, 8 Zn at 3.26 to 3.50 Å and 3 La (1 at 3.92 and 2 at 3.93 Å)", "Au": "5 Zn (2 at 2.74, 1 at 2.76 and 2 at 3.13 Å) and 5 La at 3.07 to 3.47 Å", "Zn1": "2 Zn at 2.58 Å (180° apart), 4 Au at 3.13 Å and 6 La (4 at 3.36 and 2 at 3.50 Å)", "Zn2": "2 Zn at 2.55 and 2.58 Å, 3 Au (2 at 2.74 and 1 at 2.76 Å) and 5 La (1 at 3.26 and 4 at 3.33 Å)"}, "shortest_distances_of_other_pairs_Å": {"Au–Au": 3.9}, "lowest_mixture_of_other_formulas": [{"formula": "LaAuZn", "space_group": "Pnma", "share_of_atoms": 0.536, "formation_energy_eV_per_atom": -0.725, "structure_is_by_analogy": true}, {"formula": "La3Au4Zn2", "space_group": "C2/m", "share_of_atoms": 0.241, "formation_energy_eV_per_atom": -0.798, "structure_is_from": "OQMD"}, {"formula": "La3Zn22", "space_group": "I4_1/amd", "share_of_atoms": 0.223, "formation_energy_eV_per_atom": -0.314, "structure_is_from": "the Materials Project"}], "energy_above_that_mixture_meV_per_atom": 50}, "notes_on_the_results": {"notes": ["No lower state came from starting with parallel or opposed spins."]}, "run_times": {"relaxation_and_ground_state": ["The learned potential PET-MAD, first guess at the structure, which DFT may not use (7 atoms): 11 s on 4 vCPUs (Intel Xeon).", "Our DFT code, r²SCAN single point, 8 runs (7 atoms): from 13 s (240 k-points, light settings) to 31 s (240 k-points, spin-polarised, light settings) on 4 vCPUs (AMD EPYC), summing to 3.0 min.", "Our DFT code, r²SCAN single point, 4 runs (14 atoms, 120 k-points, spin-polarised, light settings): 15 to 23 s each on 16 vCPUs (AMD EPYC), summing to 70 s.", "Our DFT code, r²SCAN relaxation (7 atoms, 240 k-points, 5 steps): 12 s on 16 vCPUs (AMD EPYC).", "Our DFT code, r²SCAN single point with band energies (7 atoms, 288 k-points, bands at 424 k-points): 14 s on 16 vCPUs (AMD EPYC).", "Our DFT code, r²SCAN single point with density of states (7 atoms, 135 k-points, 1,080-point k-mesh for the density of states): 12 s on 16 vCPUs (AMD EPYC).", "Our DFT code, r²SCAN+SOC single point with density of states (7 atoms, 135 k-points, 1,080-point k-mesh for the density of states): 32 s on 16 vCPUs (AMD EPYC).", "Together these used 50 vCPU-minutes."]}}